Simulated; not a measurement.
{"material": "P6/mmm BaAg₅(11-21) on Fd-3m PrMg₂(111)", "family": "joints between two conductors", "design": {"substrate": "PrMg2", "film": "BaAg5", "fit": 1}, "method": "One abrupt interface between two stoichiometric slabs in vacuum, at 0 K, with the film strained to the substrate. Indices are on the axes of each space group's standard setting. Each crystal was relaxed beforehand in r²SCAN+rVV10 in VASP. The learned potential PET-MAD ranked its faces and endings, and with D3 chose the arrangement, and but for magnetic metals and some other magnets set the film's thinning and inner displacements and each slab's far face, which DFT holds as they are. r²SCAN+rVV10 in our DFT code (PAW, 480 eV, dipole correction) relaxed up to 6 Å on each side of the interface, and the same atoms of each slab alone, for up to three pairs of endings. The values are those of the pair with the highest work of separation less the cost of its two cuts, which is the potential's less what the bare slabs gain in DFT.", "check_against_measurements": {"summary": "The works were compared with published values for 30 pairs. The 6 pairs of solid elements, whose values rest on estimated surface energies, were 0.27 J/m² off (root mean square), but the 24 of a metal on a carbide, nitride or boride, mostly measured as liquid drops and then raised by 28% (the median by which the solid metals' calculated surface energies exceed their liquids' measured surface tensions), were 1.3 J/m² too high on average, and their differences hardly beat predicting none (1.15 against 1.26 J/m²). The work functions of 41 faces, nearly all of elements, were 0.31 eV off, and 0.11 eV too low on average. Works between other compounds, and the distance, are unchecked. About a fifth of the library was added after this comparison: most of its magnets, ordered alloys and semimetals, every crystal of over 24 atoms, and those with Pr, Nd or a noble gas.", "properties": {"work of separation": {"bar": "missed, with an error in a change of 1.18 J/m², against a bar of 0.45 and 1.44 for predicting no change", "least_change_taken_as_resolved": "1.45 J/m²"}, "contact potential": {"bar": "missed, with an error in a change of 0.41 eV, against a bar of 0.30 and 0.82 for predicting no change", "least_change_taken_as_resolved": "0.45 eV"}}}, "warnings": ["The 4f electrons of Pr are held in the core, as for a trivalent atom, by pslibrary's PAW files with an added f projector that was set by agreement with VASP.", "Nothing tests how far the two crystals would react in time, or whether this interface could be grown. Other faces, endings or oxygen contents can give very different values."], "caution": "Some of these results are doubtful; see the notes after them.", "substrate": {"formula": "PrMg2", "space_group": "Fd-3m", "lattice_lengths_A": [8.689, 8.689, 8.689], "face": "(111)", "cells_in_the_ending": 1, "outer_planes_before_relaxing": "Pr, Mg at 0.6 Å, Pr at 1.3 Å", "on_the_relaxed_bare_face": "each element's outermost atom lies at a depth of 0.0 Å for Pr and 0.3 Å for Mg", "bare_work_function_eV": 3.24}, "film": {"formula": "BaAg5", "space_group": "P6/mmm", "lattice_lengths_A": [5.825, 5.825, 4.541], "face": "(11-21)", "cells_in_the_ending": 1, "outer_planes_before_relaxing": "BaAg₄, Ag at 1.2 Å, BaAg₄ at 2.5 Å", "on_the_relaxed_bare_face": "each element's outermost atom lies at a depth of 0.0 Å for Ba and 0.1 Å for Ag", "note": "The lattice lengths are the unstrained crystal's, and the bare levels the strained film's.", "bare_work_function_eV": 3.34}, "fit": "3 cells of BaAg₅(11-21) on 5 of PrMg₂(111), with [11-2-6] along [1-21], in 163.5 Å² and 180 atoms; the film is strained by +1.5% and −1.4% in the plane and +0.2% along its normal", "values": {"work_of_separation_J_per_m2": 1.63, "shortest_distance_across_A": 2.73, "contact_potential_eV": 0.1}, "standard_errors": {"work_of_separation_J_per_m2": 0.03, "contact_potential_eV": 0.32, "shortest_distance_across_A": 0.06}, "definitions": {"work_of_separation_J_per_m2": "The energy to part the interface into two relaxed slabs, with the film still strained.", "shortest_distance_across_A": "The shortest distance between an atom of the substrate and one of the film.", "contact_potential_eV": "The film's work function less the substrate's, on the bare faces that join.", "standard_errors": "Rough allowances for tied endings, a field in a slab, charge in r²SCAN's bands or a semimetal's gap on the k-mesh. They aren't statistical, and leave out the method's own error."}, "search": ["the learned potential PET-MAD, with D3's dispersion, relaxed 64 placings of 4 pairs of endings, and has a work of separation of 1.68 J/m² for this one", "PrMg₂ ends, before relaxing and in one cell of its face, in Pr, Mg at 0.6 Å, Pr at 1.3 Å", "BaAg₅ ends, before relaxing and in one cell of its face, in BaAg₄, Ag at 1.2 Å, BaAg₄ at 2.5 Å", "the potential has no spin, and was given La in place of Pr"], "other_endings": ["in the same DFT with PrMg₂ ending in Mg₃, Pr at 1.9 Å, Mg at 2.5 Å and BaAg₅ ending in Ag, BaAg₄ at 1.2 Å, Ag at 2.5 Å, which ranks 0.04 J/m² behind: contact potential −0.53 eV and work of separation 1.59 J/m², with a bare work function of 3.88 eV for PrMg₂, a bare work function of 3.34 eV for BaAg₅ and Ag–Mg nearest across (its joined cell's furthest atom, of Ag, moved 0.92 Å)", "in the same DFT with PrMg₂ ending in Mg₃, Pr at 1.9 Å, Mg at 2.5 Å, which ranks 0.07 J/m² behind: contact potential −0.54 eV and work of separation 1.57 J/m², with a bare work function of 3.88 eV for PrMg₂ and Ag–Mg nearest across (its joined cell's furthest atom, of Ag, moved 0.77 Å)", "another pair of endings ties with the first, in this ranking or in the potential's alone, so its values could have come first"], "bonding": "shortest distance across 2.73 Å (Ag–Mg, the film's atom first); contacts within 1.17 times their covalent radii and 0.7 Å of both atoms' shortest: Ag–Mg 6.1 per nm² at 2.73–3.09 Å, Ag–Pr 14.7 per nm² at 2.88–3.50 Å, Ba–Mg 1.2 per nm² at 3.41–3.42 Å, Ba–Pr 1.2 per nm² at 3.72–3.83 Å", "structure": {"cell_A": [[0.0, 10.642, 0.0], [-15.36, -5.321, 0.0], [0.0, 0.0, 40.32]], "symbols": "Mg Mg Mg Pr Mg Pr Mg Mg Mg Pr Mg Pr Mg Mg Mg Pr Mg Pr Mg Mg Mg Pr Mg Pr Mg Mg Mg Pr Mg Pr Mg Mg Mg Pr Mg Pr Mg Mg Mg Pr Mg Pr Mg Mg Mg Pr Mg Pr Mg Mg Mg Pr Mg Pr Mg Mg Mg Pr Mg Pr Mg Mg Mg Pr Mg Pr Mg Mg Mg Pr Mg Pr Mg Mg Mg Pr Mg Pr Mg Mg Mg Pr Mg Pr Mg Mg Mg Pr Mg Pr Ag Ba Ag Ag Ag Ag Ag Ba Ag Ag Ag Ag Ag Ba Ag Ag Ag Ag Ag Ba Ag Ag Ag Ag Ag Ba Ag Ag Ag Ag Ag Ba Ag Ag Ag Ag Ag Ba Ag Ag Ag Ag Ag Ba Ag Ag Ag Ag Ag Ba Ag Ag Ag Ag Ag Ba Ag Ag Ag Ag Ag Ba Ag Ag Ag Ag Ag Ba Ag Ag Ag Ag Ag Ba Ag Ag Ag Ag Ag Ba Ag Ag Ag Ag Ag Ba Ag Ag Ag Ag", "substrate_atoms": 90, "positions_from_the_learned_potential_A": [[-7.7, 0.88, 7.3], [-10.76, 0.89, 7.3], [-9.23, 3.53, 7.3], [-12.3, 3.54, 9.11], [-9.22, 1.77, 9.76], [-12.29, 0.0, 10.31], [-10.75, 2.66, 12.25], [-13.82, 2.66, 12.25], [-9.22, -0.0, 12.25], [-12.29, -0.0, 14.14], [-12.29, 3.55, 14.76], [-9.21, 1.76, 15.45], [-13.92, 4.49, 17.19], [-10.77, 4.46, 17.23], [-12.32, 1.74, 17.18], [-9.21, 1.75, 18.56], [-9.21, 5.0, 19.97], [-12.6, 3.55, 20.03], [-1.56, 0.88, 7.3], [-4.61, 0.89, 7.3], [-3.08, 3.53, 7.3], [-6.16, 3.54, 9.11], [-3.08, 1.77, 9.76], [-6.15, 0.0, 10.31], [-4.61, 2.66, 12.25], [-7.68, 2.66, 12.25], [-3.07, 0.0, 12.25], [-6.14, 0.0, 14.14], [-6.14, 3.55, 14.76], [-3.05, 1.79, 15.39], [-7.65, 4.47, 17.23], [-4.5, 4.49, 17.19], [-6.09, 1.74, 17.18], [-3.19, 1.81, 19.25], [-2.87, 5.41, 19.85], [-5.84, 3.55, 20.03], [-4.63, 6.2, 7.3], [-7.69, 6.21, 7.3], [-6.16, -1.79, 7.3], [-9.23, -1.78, 9.11], [-6.15, 7.09, 9.76], [-9.22, 5.32, 10.31], [-7.68, 7.98, 12.25], [-10.75, -2.66, 12.25], [-6.14, 5.32, 12.25], [-9.22, 5.32, 14.14], [-9.22, -1.77, 14.76], [-6.11, 7.09, 15.39], [-10.76, -0.96, 17.25], [-7.66, -0.96, 17.24], [-9.21, 7.04, 17.29], [-6.21, 7.15, 19.22], [-6.35, 0.01, 19.85], [-9.2, -2.12, 20.43], [-10.77, 6.2, 7.3], [-13.83, -4.44, 7.3], [-12.3, -1.79, 7.3], [-0.01, 3.54, 9.11], [-12.29, -3.55, 9.76], [-0.01, 0.0, 10.31], [-13.82, -2.66, 12.25], [-1.54, 2.66, 12.25], [-12.29, 5.32, 12.25], [-0.0, 0.0, 14.14], [-0.0, 3.55, 14.76], [-12.32, -3.55, 15.4], [-1.47, 4.48, 17.34], [-13.8, -0.89, 17.35], [-0.01, 1.82, 17.35], [-12.2, -3.5, 19.21], [-12.05, 0.01, 19.85], [-15.24, -1.6, 20.64], [-13.85, 0.88, 7.3], [-1.54, 6.21, 7.3], [-0.01, 8.85, 7.3], [-3.09, 8.86, 9.11], [-0.01, 7.09, 9.76], [-3.08, 5.32, 10.31], [-1.54, 7.98, 12.25], [-4.61, 7.98, 12.25], [-0.0, 5.32, 12.25], [-3.07, 5.32, 14.14], [-3.07, 8.87, 14.76], [-0.02, 7.12, 15.38], [-4.62, -0.88, 17.34], [-1.58, 9.8, 17.34], [-3.04, 7.14, 17.35], [-15.23, 1.81, 19.25], [-0.18, 0.1, 19.85], [-3.16, 9.03, 20.64], [-9.2, -0.31, 33.02], [-9.2, 6.94, 32.43], [-5.74, 7.05, 32.17], [-12.66, -3.6, 32.17], [-6.58, 4.36, 32.1], [-11.82, 4.36, 32.1], [-9.2, 3.66, 31.0], [-9.2, 0.2, 29.72], [-10.85, 5.54, 29.73], [-7.55, 5.54, 29.73], [-6.63, 8.17, 29.72], [-11.77, -2.47, 29.72], [-9.2, -3.18, 28.53], [-9.2, 4.02, 27.29], [-10.91, -1.3, 27.29], [-7.5, -1.3, 27.29], [-11.76, -3.97, 27.29], [-6.64, 6.68, 27.29], [-9.21, 0.5, 26.07], [-9.2, -2.75, 24.65], [-5.91, 7.99, 24.94], [-12.49, -2.65, 24.93], [-6.8, 5.27, 24.93], [-11.6, 5.26, 24.92], [-9.2, 4.45, 23.61], [-4.43, 6.14, 22.82], [-10.79, 6.13, 22.0], [-7.62, 6.12, 22.0], [-6.42, -1.66, 22.17], [-6.55, 3.44, 22.83], [-14.32, 5.01, 33.02], [-14.32, 1.62, 32.43], [-10.86, 1.73, 32.17], [-2.42, 7.05, 32.17], [-11.7, -0.96, 32.1], [-1.58, 4.36, 32.1], [-14.32, -1.66, 31.0], [-14.32, 5.52, 29.72], [-0.61, 5.54, 29.73], [-12.67, 0.22, 29.73], [-11.75, 2.85, 29.72], [-1.53, 8.17, 29.72], [-14.32, 2.14, 28.53], [-14.32, -1.3, 27.29], [-0.67, 9.34, 27.29], [-12.62, 4.02, 27.29], [-1.52, 6.68, 27.29], [-11.76, 1.36, 27.29], [-14.33, -4.67, 26.13], [-14.33, 2.33, 24.91], [-10.78, 2.54, 25.06], [-2.26, 7.79, 24.67], [-11.74, -0.04, 24.62], [-1.62, 5.09, 24.77], [-14.4, -0.91, 23.69], [-9.19, 1.19, 22.39], [-1.14, 6.15, 22.2], [-13.4, 1.11, 21.97], [-11.83, 3.44, 22.82], [-11.99, -1.67, 22.17], [-4.08, 5.01, 33.02], [-4.08, 1.62, 32.43], [-0.62, 1.73, 32.17], [-7.54, 1.72, 32.17], [-1.46, 9.68, 32.1], [-6.7, -0.97, 32.1], [-4.08, 8.98, 31.0], [-4.08, 5.52, 29.72], [-5.73, 0.22, 29.73], [-2.43, 0.22, 29.73], [-1.51, 2.85, 29.72], [-6.65, 2.85, 29.72], [-4.08, 2.14, 28.53], [-4.08, -1.3, 27.29], [-5.79, 4.02, 27.29], [-2.38, 4.02, 27.29], [-6.64, 1.36, 27.29], [-1.52, 1.36, 27.29], [-4.09, 5.97, 26.12], [-4.08, 2.34, 24.91], [-0.8, 2.48, 24.67], [-7.63, 2.54, 25.06], [-1.43, -0.24, 24.78], [-6.66, -0.04, 24.63], [-4.0, -0.9, 23.68], [-13.99, -4.5, 22.83], [-5.02, 1.11, 21.97], [-1.91, 0.82, 22.21], [-2.73, 3.48, 21.98], [-0.28, 8.8, 21.96]], "relaxed_positions_A": [[-7.7, 0.88, 7.3], [-10.76, 0.89, 7.3], [-9.23, 3.53, 7.3], [-12.3, 3.54, 9.11], [-9.22, 1.77, 9.76], [-12.29, 0.0, 10.31], [-10.75, 2.66, 12.25], [-13.82, 2.66, 12.25], [-9.22, 0.0, 12.25], [-12.29, 0.0, 14.14], [-12.29, 3.55, 14.76], [-9.21, 1.78, 15.32], [-13.89, 4.47, 17.2], [-10.76, 4.47, 17.22], [-12.31, 1.76, 17.21], [-9.21, 1.74, 18.74], [-9.21, 5.09, 19.94], [-12.46, 3.63, 20.05], [-1.56, 0.88, 7.3], [-4.61, 0.89, 7.3], [-3.08, 3.53, 7.3], [-6.16, 3.54, 9.11], [-3.08, 1.77, 9.76], [-6.15, 0.0, 10.31], [-4.61, 2.66, 12.25], [-7.68, 2.66, 12.25], [-3.07, 0.0, 12.25], [-6.14, 0.0, 14.14], [-6.14, 3.55, 14.76], [-3.07, 1.8, 15.39], [-7.67, 4.46, 17.22], [-4.54, 4.47, 17.2], [-6.12, 1.76, 17.21], [-3.11, 1.75, 19.28], [-2.92, 5.37, 19.84], [-5.97, 3.63, 20.05], [-4.63, 6.2, 7.3], [-7.69, 6.21, 7.3], [-6.16, -1.79, 7.3], [-9.23, -1.78, 9.11], [-6.15, 7.09, 9.76], [-9.22, 5.32, 10.31], [-7.68, 7.98, 12.25], [-10.75, -2.66, 12.25], [-6.14, 5.32, 12.25], [-9.22, 5.32, 14.14], [-9.22, -1.77, 14.76], [-6.12, 7.08, 15.38], [-10.76, -0.94, 17.27], [-7.67, -0.94, 17.27], [-9.21, 7.06, 17.32], [-6.18, 7.17, 19.22], [-6.31, 0.01, 19.87], [-9.21, -2.08, 20.47], [-10.77, 6.2, 7.3], [-13.83, -4.44, 7.3], [-12.3, -1.79, 7.3], [-0.01, 3.54, 9.11], [-12.29, -3.55, 9.76], [-0.01, 0.0, 10.31], [-13.82, -2.66, 12.25], [-1.54, 2.66, 12.25], [-12.29, 5.32, 12.25], [0.0, 0.0, 14.14], [0.0, 3.55, 14.76], [-12.32, -3.56, 15.38], [-1.49, 4.45, 17.33], [-13.8, -0.89, 17.34], [-0.01, 1.81, 17.34], [-12.24, -3.47, 19.23], [-12.1, 0.01, 19.87], [-15.3, -1.61, 20.59], [-13.85, 0.88, 7.3], [-1.54, 6.21, 7.3], [-0.01, 8.85, 7.3], [-3.09, 8.86, 9.11], [-0.01, 7.09, 9.76], [-3.08, 5.32, 10.31], [-1.54, 7.98, 12.25], [-4.61, 7.98, 12.25], [0.0, 5.32, 12.25], [-3.07, 5.32, 14.14], [-3.07, 8.87, 14.76], [-0.0, 7.13, 15.39], [-4.62, -0.89, 17.34], [-1.57, 9.77, 17.33], [-3.05, 7.13, 17.34], [-15.31, 1.75, 19.27], [-0.14, 0.06, 19.84], [-3.1, 9.02, 20.59], [-9.21, -0.25, 33.04], [-9.21, 7.0, 32.45], [-5.75, 7.11, 32.19], [-12.67, -3.54, 32.19], [-6.59, 4.41, 32.12], [-11.83, 4.41, 32.12], [-9.21, 3.72, 31.02], [-9.21, 0.26, 29.74], [-10.86, 5.6, 29.75], [-7.56, 5.59, 29.75], [-6.64, 8.23, 29.74], [-11.78, -2.41, 29.74], [-9.21, -3.12, 28.55], [-9.21, 4.07, 27.31], [-10.92, -1.25, 27.31], [-7.5, -1.25, 27.31], [-11.77, -3.91, 27.31], [-6.65, 6.73, 27.31], [-9.21, 0.53, 26.08], [-9.21, -2.72, 24.67], [-5.88, 8.01, 24.94], [-12.53, -2.62, 24.95], [-6.8, 5.3, 24.94], [-11.61, 5.3, 24.94], [-9.2, 4.49, 23.63], [-4.41, 6.16, 22.81], [-10.8, 6.15, 22.01], [-7.61, 6.15, 22.01], [-6.42, -1.64, 22.2], [-6.51, 3.47, 22.87], [-14.33, 5.07, 33.04], [-14.33, 1.68, 32.45], [-10.87, 1.78, 32.19], [-2.43, 7.1, 32.19], [-11.71, -0.91, 32.12], [-1.59, 4.41, 32.12], [-14.33, -1.6, 31.02], [-14.33, 5.58, 29.74], [-0.62, 5.6, 29.75], [-12.68, 0.27, 29.75], [-11.76, 2.91, 29.74], [-1.54, 8.23, 29.74], [-14.33, 2.2, 28.55], [-14.33, -1.25, 27.31], [-0.68, 9.39, 27.31], [-12.62, 4.07, 27.31], [-1.53, 6.73, 27.31], [-11.77, 1.41, 27.31], [-14.32, -4.63, 26.14], [-14.34, 2.36, 24.94], [-10.76, 2.56, 25.07], [-2.28, 7.83, 24.7], [-11.75, -0.02, 24.67], [-1.6, 5.13, 24.83], [-14.4, -0.88, 23.66], [-9.19, 1.22, 22.42], [-1.11, 6.13, 22.23], [-13.43, 1.17, 21.96], [-11.89, 3.47, 22.87], [-12.0, -1.64, 22.2], [-4.09, 5.07, 33.04], [-4.09, 1.68, 32.45], [-0.63, 1.78, 32.19], [-7.55, 1.78, 32.19], [-1.47, 9.73, 32.12], [-6.71, -0.91, 32.12], [-4.09, 9.04, 31.02], [-4.09, 5.58, 29.74], [-5.74, 0.28, 29.75], [-2.44, 0.27, 29.75], [-1.52, 2.91, 29.74], [-6.66, 2.91, 29.74], [-4.09, 2.2, 28.55], [-4.09, -1.25, 27.31], [-5.8, 4.07, 27.31], [-2.38, 4.07, 27.31], [-6.65, 1.41, 27.31], [-1.53, 1.41, 27.31], [-4.09, 6.01, 26.14], [-4.07, 2.36, 24.95], [-0.77, 2.51, 24.69], [-7.65, 2.56, 25.07], [-1.45, -0.19, 24.83], [-6.65, -0.02, 24.68], [-4.01, -0.88, 23.66], [-14.0, -4.48, 22.81], [-4.99, 1.17, 21.96], [-1.94, 0.8, 22.23], [-2.76, 3.44, 21.97], [-0.26, 8.76, 21.94]], "largest_force_eV_per_A": 0.079}, "notes_on_the_results": {"warnings": ["The joined cell has rearranged, moving an atom of Ag in BaAg₅ by 1.4 Å, and another search could end elsewhere."]}, "run_times": ["structure search with the learned potential PET-MAD and D3 (180 atoms): 567 s on 16 vCPUs (AMD EPYC).", "r²SCAN+rVV10 relaxation of a slab in our DFT code, 7 runs (90 to 180 atoms): 101 to 1,710 s each on 16 vCPUs (Intel Xeon).", "r²SCAN+rVV10 single point of a slab in our DFT code, 7 runs (90 to 180 atoms): 148 to 1,219 s each on 16 vCPUs (Intel Xeon)."]}